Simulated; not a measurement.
{"formula": "BaAuGa3", "space_group": "I4mm", "property": "electric field gradients and quadrupole couplings", "method": {"name": "r²SCAN", "program": "dft", "known_error": "These runs use's own PAW data, which differ from the ground state's."}, "notes": ["The gradients are for atoms at rest. Vzz is the tensor's principal value of largest size. A coupling is the size of eQVzz/h, for the isotope's tabulated quadrupole moment Q (Stone, IAEA, INDC(NDS)-0833, 2021). A site's number counts its element's sites in the structure's order.", "Spin–orbit coupling is left out, which can move the gradients at and beside Au. In our tests it moved some heavy elements' by next to nothing, and Bi's in Bi₂Se₃ by over half."], "caution": "Some of these results are doubtful; see the notes after them.", "structure": {"cell": {"a": 4.521, "c": 11.066}, "sites": [["Ba", "2a", 0, 0, 0], ["Au", "2a", 0, 0, 0.3714], ["Ga", "2a", 0, 0, 0.6131], ["Ga", "4b", 0, 0.5, 0.2474]], "relaxed_in": "r²SCAN", "starting_structure": "a calculated one from the Alexandria database"}, "values": {"sites": {"Ba": {"Vzz_1e21_V_per_m2": 6.02, "asymmetry": 0.0, "isotope": "137Ba", "quadrupole_coupling_size_MHz": 34.4, "highest_NQR_line_MHz": 17.2}, "Au": {"Vzz_1e21_V_per_m2": -5.18, "asymmetry": 0.0, "Vzz_axis": "along c (towards a neighbouring Ga)", "isotope": "197Au", "quadrupole_coupling_size_MHz": 68.6, "highest_NQR_line_MHz": 34.3}, "Ga1": {"Vzz_1e21_V_per_m2": -0.32, "asymmetry": 0.0, "isotope": "69Ga", "quadrupole_coupling_size_MHz": 1.34, "highest_NQR_line_MHz": 0.671}, "Ga2": {"Vzz_1e21_V_per_m2": -5.25, "asymmetry": 0.4, "isotope": "69Ga", "quadrupole_coupling_size_MHz": 21.7, "highest_NQR_line_MHz": 11.1}}}, "ground_state": {"method": "r²SCAN", "program": "dft", "energy_above_hull_meV_per_atom": 14, "magnetic_order": "none"}, "notes_on_the_results": {"notes": ["By Löwdin's projections in the DFT code, Au's d orbitals hold 9.56 electrons, and dxy + dx²−y² − (dxz + dyz)/2 − dz² is −0.01, with z along the axis of Vzz. These counts move charge from anions to cations, so they compare only between sites with like neighbours, and to about 0.03 electron. A positive imbalance makes Vzz more positive, but uneven p orbitals, which aren't counted, often outweigh it.", "The gradient at Au is less sure than the known error says. Those of linear gold(I) were 11 to 38% too small, and those of square-planar gold(III) up to 1.9 mm/s off, most of all where the measured one is near zero.", "At Ba, Ga1 and Ga2, a coarser mesh of k-points may change the gradient by up to a quarter, or by 0.04 × 10²¹ V/m² where it is small.", "The remaining notes are on the crystal's structure and ground state.", "The crystal lies 14 meV per atom above another structure of this formula, one built by analogy with a form of BaAuCd₃, in space group Cmcm."]}, "run_times": {"this_property": ["r²SCAN single point with electric field gradients (5 atoms, 3,888 k-points): 28 s on 4 vCPUs (Intel Xeon).", "r²SCAN single point with electric field gradients on a coarser k-mesh as a check (5 atoms, 1,600 k-points): 31 s on 4 vCPUs (Intel Xeon).", "r²SCAN single point (5 atoms, 864 k-points): 37 s on 4 vCPUs (AMD EPYC).", "Together these used 6.4 vCPU-minutes."]}}